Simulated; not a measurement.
{"step": "a step that breaks In101–O235 and F263–H264 and forms O235–H264, which the search gave in place of In–O + HF → In–F + H–O", "site": "one of the stack's own In–O bonds", "place": "0.5 Å into the amorphous Al₂O₃ from interface 1, the upper cation-terminated (001) face of In₀.₅Ga₀.₅As under Al₂O₃", "stack": "Al₂O₃ on cation-terminated In₀.₅Ga₀.₅As(001)", "model": "The clean cell has 262 atoms and is 11.8 × 11.7 Å in the plane. It repeats 19 Å of In₀.₅Ga₀.₅As and 13 Å of amorphous Al₂O₃, with no vacuum. The cell is a periodic stack of 19 Å of In₀.₅Ga₀.₅As(001), at its own r²SCAN lattice in the plane, and 13 Å of amorphous Al₂O₃, of about 3.2 g/cm³. The alloy is ordered, with In and Ga in alternate planes that are normal to the interface. The channel's two faces have 19 In–O, 14 Ga–O and 2 Ga–H bonds. The film has just enough oxygen to close every shell. The learned potentials NEP89 and PET-MAD melted the film and cooled it over about 140 ps, with restraints that kept the faces' chosen bonds, the layers and a small dipole, and kept it from crystallising. It was chosen from several such quenches for a clean gap and a weak field in the channel, in r²SCAN. r²SCAN made and undid 12 defects in it, to let it settle, and relaxed its atoms and its period. A real interface has many local structures, and this is only one model. The disorder of so small a cell leaves a built-in field of about 0.5 V/nm in the film, in HSE06, which shifts its levels with depth.", "method": "Plane-wave PAW DFT in our DFT code, with waves that fade out about a cutoff of 510 eV and end at 561, the one k-point (¼, ¼, ¼) and 0.01 eV of Gaussian smearing. A model of springs sketched routes for this step, with its possible partners and the sides from which they meet. A learned potential followed those, and proposed 2 routes. The meta-GGA r²SCAN took a single point at each one's top, and relaxed the ends of each, with all atoms free in a fixed lattice. It ran a climbing-image nudged elastic band of five inner images on 2 of them, and the one with about the lowest top is given, with a preference for the named bonds and for low ends. The screened hybrid HSE06 then relaxed that route's ends and band again. The values in the double range-separated hybrid HISS are single points on HSE06's structures. The values in r²SCAN+rVV10 and the GGA RPBE are single points on r²SCAN's structures. The periodic images of each stage's fitted dipole are removed by this study's own model of layered dielectrics. Every functional's start, top and end were solved with a search for lower electronic states. This is one step at one site of one model, and another mechanism can be lower. The energies have no vibrations, tunnelling or temperature.", "known_errors": "Against 10 measured activation energies of H₂'s reaction with dangling bonds and of the H's loss, with zero-point terms, HSE06 was 0.35 eV off on average (16% of their size). That missed our marks, but beat predicting no change between like cases. The others' mean misses were: HISS 0.36 eV (17%), r²SCAN 0.39 eV (18%). At the Si and Ge of a channel, its barriers counted from H₂ in the gas were on average 0.33 eV too low (21%), and its energies to free an H atom 0.48 eV too high (18%). Some of the measured barriers count from H₂ dissolved in the oxide, which could move that first error by 0.1 eV (6%) either way. Those are all in Si, SiGe, SiC or SiO₂, and no other material's, passivant's or step's energy was checked. In 162 cases drawn at random, a wider search from another seed found a top over 0.1 eV lower in r²SCAN for 11, by up to 1.05 eV (65% of its barrier). In 124 cases, VASP's r²SCAN barrier on the same structures differed by 0.01 eV on average (0.9%).", "notes": ["The path was begun for the named step, so a more direct one between these ends can be much lower.", "In HSE06 and r²SCAN no part of the molecule ends on the bond's own In101."], "conventions": "The reaction energy is the end's less the start's. Each is this route's own local minimum, with the reactants or the products side by side, and their lowest form can lie well under it. Atoms keep their numbers in the clean stack, but for added ones and the site's own H, which follow those, and z runs across the layers. Each near atom is given in one periodic image, so a bond may cross the cell's edge. An IAO charge is an atom's charge in our DFT code's intrinsic atomic orbitals.", "bonds_in_HSE06": {"broken": ["In101–O235", "F263–H264"], "formed": ["O235–H264"]}, "barrier_eV": {"HSE06": 0.04, "HISS": 0.03, "r²SCAN": 0.05, "r²SCAN+rVV10": 0.04, "RPBE": 0.04}, "reverse_barrier_eV": {"HSE06": 1.14, "HISS": 1.21, "r²SCAN": 1.13, "r²SCAN+rVV10": 1.11, "RPBE": 1.14}, "reaction_energy_eV": {"HSE06": -1.1, "HISS": -1.18, "r²SCAN": -1.08, "r²SCAN+rVV10": -1.07, "RPBE": -1.1}, "eV over the neutral site alone and HF in the gas": {"start": {"HSE06": 0.73, "HISS": 0.72, "r²SCAN": 0.47, "r²SCAN+rVV10": 0.29, "RPBE": 1.15}, "top": {"HSE06": 0.76, "HISS": 0.75, "r²SCAN": 0.51, "r²SCAN+rVV10": 0.33, "RPBE": 1.19}, "end": {"HSE06": -0.38, "HISS": -0.46, "r²SCAN": -0.62, "r²SCAN+rVV10": -0.78, "RPBE": 0.05}}, "agreement_of_the_functionals": {"spread_of_the_barrier": "0.02 eV, where HSE06's barrier is 0.04 eV", "all_give_the_reaction_energy_one_sign": true}, "paths": {"HSE06": {"distance_along_it_angstrom": [0.0, 0.4, 0.75, 1.29, 1.86, 2.35, 2.85], "uncorrected_energy_eV": [0.0, 0.02, 0.04, -0.1, -0.56, -0.99, -1.1], "lengths_angstrom": {"In101–O235": [2.47, 2.77, 2.86, 2.89, 2.92, 3.01, 3.14], "O235–H264": [2.92, 2.82, 2.55, 1.99, 1.38, 1.03, 1.0], "F263–H264": [0.97, 0.96, 0.95, 0.95, 1.04, 1.42, 1.53]}}, "r²SCAN": {"distance_along_it_angstrom": [0.0, 0.62, 1.04, 1.48, 1.96, 2.39, 2.79], "uncorrected_energy_eV": [0.0, 0.05, -0.02, -0.3, -0.74, -1.03, -1.08], "lengths_angstrom": {"In101–O235": [2.46, 2.61, 2.69, 2.75, 2.86, 3.03, 3.14], "O235–H264": [2.92, 2.51, 2.12, 1.64, 1.16, 1.02, 1.0], "F263–H264": [0.99, 0.95, 0.95, 0.99, 1.21, 1.48, 1.54]}}}, "hydrogen's_vibrations_in_r²SCAN": {"moving_atoms_with_all_others_held": ["H264"], "harmonic_modes_per_cm": {"start": [515, 726, 2627], "top": ["317i", 573, 3313], "end": [835, 1285, 2990]}, "zero_point_energy_to_add_eV": {"barrier": {"H": 0.001, "D": 0.001}, "reverse_barrier": {"H": -0.076, "D": -0.054}, "reaction_energy": {"H": 0.077, "D": 0.054}}}, "rates": {"about": "Estimates as (kT/h) exp(−barrier/kT), with any zero-point term above, and with no entropy or tunnelling. They are for atoms that already lie as at that end, so the supply of a reactant isn't in them. A barrier under 0.15 eV has none, nor has a path with no top between its ends, or an end that is held or that lies over a dip. The isotope ratio is from the harmonic partition functions of the modes above. An error of 0.1 eV is a factor of 18 at 125 °C, and of 6 at 400 °C.", "reverse at 125 °C": {"log10_per_second": {"HSE06": -0.5, "HISS": -1.4, "r²SCAN": -0.4, "r²SCAN+rVV10": -0.2, "RPBE": -0.5}, "spread_in_decades": 1.2, "rate_over_that_with_D_for_every_moving_H": 1.9}, "reverse at 400 °C": {"log10_per_second": {"HSE06": 5.2, "HISS": 4.7, "r²SCAN": 5.3, "r²SCAN+rVV10": 5.4, "RPBE": 5.2}, "spread_in_decades": 0.7, "rate_over_that_with_D_for_every_moving_H": 1.5}}, "electrons_in_HSE06": {"gap of In₀.₅Ga₀.₅As, eV": 0.52, "start": {"iao_charges": {"F263": -0.4, "H264": 0.4, "In101": 0.97, "O235": -0.9}}, "top": {"iao_charges": {"F263": -0.39, "H264": 0.45, "In101": 0.93, "O235": -0.93}}, "end": {"iao_charges": {"F263": -0.55, "H264": 0.39, "In101": 0.88, "O235": -0.8}}}, "ends_in_HSE06": {"start": [{"atom": "F263", "bonds_angstrom": {"H264": 0.97}}, {"atom": "H264", "bonds_angstrom": {"F263": 0.97}}, {"atom": "In101", "bonds_angstrom": {"O108": 2.141, "O113": 2.164, "O235": 2.472, "As90": 2.724}, "bond_angles_degrees": [68.0, 87.7, 107.5, 120.2, 121.0, 131.5]}, {"atom": "O235", "bonds_angstrom": {"Al177": 1.761, "Al180": 1.819, "In101": 2.472}, "bond_angles_degrees": [91.1, 111.4, 157.4]}], "end": [{"atom": "F263", "bonds_angstrom": {"Ga100": 2.043}}, {"atom": "H264", "bonds_angstrom": {"O235": 0.996}}, {"atom": "In101", "bonds_angstrom": {"O113": 2.199, "O108": 2.203, "As90": 2.611, "As95": 2.754}, "bond_angles_degrees": [93.1, 95.6, 96.1, 105.7, 127.6, 144.7]}, {"atom": "O235", "bonds_angstrom": {"H264": 0.996, "Al177": 1.863, "Al180": 1.929}, "bond_angles_degrees": [91.5, 101.0, 165.8]}]}, "near_atoms_in_HSE06_angstrom": {"start": {"H264": [0.01, 0.29, -0.44], "F263": [-0.86, 0.42, -0.03], "As95": [1.98, 0.68, -1.02], "O235": [0.27, 0.26, 2.47], "In101": [0.56, 2.26, 1.06], "In87": [0.54, -1.04, -2.49], "O106": [1.82, -1.86, 1.09], "Ga100": [-2.61, -1.04, 0.12], "As92": [-1.03, -2.56, -0.96], "Al177": [1.72, -0.74, 2.49], "Al180": [-1.45, 0.73, 2.85], "O112": [-2.69, -0.07, 1.82], "O113": [-1.2, 2.4, 2.32], "As90": [-0.95, 3.27, -0.97], "O116": [3.27, 0.09, 1.83], "Ga82": [-2.39, 1.95, -2.48], "As91": [-3.91, 0.63, -1.07], "O108": [2.39, 3.21, 1.65], "O173": [1.73, -1.86, 3.9], "O211": [-2.29, 0.56, 4.51], "Al210": [-1.13, 3.94, 3.31], "O149": [1.89, 1.88, 4.64], "Al241": [2.55, 3.16, 3.47], "O167": [0.8, 3.88, 3.59], "O110": [-1.16, 5.02, 1.67]}, "top, those over 0.1 Å from the start": {"H264": [0.0, 0.0, 0.0], "O235": [0.19, 0.07, 2.54], "In101": [0.56, 2.41, 0.94]}, "end, those over 0.1 Å from the start": {"H264": [-0.11, -0.26, 1.57], "F263": [-0.76, 0.24, 0.27], "O235": [0.11, -0.21, 2.54], "In101": [0.53, 2.32, 0.71], "In87": [0.46, -0.92, -2.34], "Ga100": [-2.5, -0.84, 0.16], "Al177": [1.85, -0.88, 2.54], "Al180": [-1.52, 0.74, 2.91], "O112": [-2.8, 0.07, 1.89], "O113": [-0.98, 2.31, 2.32], "As90": [-1.05, 3.34, -1.1], "Ga82": [-2.46, 1.97, -2.57], "O173": [1.77, -1.96, 3.94]}}, "other_routes_in_r²SCAN": ["Its top lies 0.06 eV over the given one's."], "run_times": ["r²SCAN relaxation in our DFT code (262 atoms): 176 s on 16 vCPUs (AMD EPYC).", "r²SCAN single point with a search for lower states in our DFT code, 4 runs (262 to 264 atoms): 114 to 394 s each on 32 vCPUs (AMD EPYC, Intel Xeon).", "sketches of the reaction's routes from a model of springs, 2 runs: 4 to 5 s each on 2 vCPUs (AMD EPYC).", "searches for saddles and their ends with a learned potential, and not DFT, 2 runs (264 atoms): 15 to 56 s each on one shared H100.", "r²SCAN single point in our DFT code, 4 runs (264 atoms): 101 to 219 s each on 16 vCPUs (AMD EPYC, Intel Xeon).", "r²SCAN relaxation of a reaction's end in our DFT code, 9 runs (264 atoms): 144 to 821 s each on 16 vCPUs (AMD EPYC, AMD EPYC 9755, Intel Xeon).", "r²SCAN elastic band in our DFT code, 4 runs (264 atoms): 717 to 2,033 s each on 32 vCPUs (AMD EPYC, AMD EPYC 9755, Intel Xeon).", "HSE06 relaxation in our DFT code (262 atoms): 330 s on 32 vCPUs (AMD EPYC).", "HSE06 single point with a search for lower states in our DFT code (262 atoms): 55 s on one H200.", "HSE06 relaxation of a reaction's end in our DFT code, 2 runs (264 atoms): 352 to 380 s each on 32 vCPUs (AMD EPYC, Intel Xeon).", "HSE06 elastic band in our DFT code (264 atoms): 118 s on one H100.", "HSE06 single point with a search for lower states in our DFT code, 3 runs (264 atoms): 55 to 57 s each on one H100.", "HISS single point with a search for lower states in our DFT code, 4 runs (262 to 264 atoms): 71 to 74 s each on one H100.", "RPBE single point with a search for lower states in our DFT code, 4 runs (262 to 264 atoms): 92 to 433 s each on 32 vCPUs (AMD EPYC, Intel Xeon).", "r²SCAN+rVV10 single point with a search for lower states in our DFT code, 4 runs (262 to 264 atoms): 99 to 457 s each on 32 vCPUs (AMD EPYC, Intel Xeon).", "r²SCAN displacements of hydrogen in our DFT code, 3 runs (264 atoms): 262 to 399 s each on 16 vCPUs (AMD EPYC).", "search of the reaction's routes with the learned potential PET-MAD (264 atoms): 888 s on 16 vCPUs (AMD EPYC)."]}